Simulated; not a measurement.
{"formula": "HfNb3Ru4", "space_group": "Pmmm", "property": "plasma frequency and Fermi velocity", "method": {"name": "r²SCAN", "program": "The DFT code and BoltzTraP2 26.3.1", "known_error": "In our tests on 28 metals, its plasma frequencies missed the measured ones by 13% in the median and were mostly too high, most of all in the magnets Fe and FeSn, at 1.7 and 2.6 times the measured."}, "notes": ["BoltzTraP2 interpolated the bands from 1815 irreducible k-points. The sums over the Fermi surface are at 300 K, without spin–orbit coupling. The plasma frequency is Drude's, unscreened. All electrons are taken to have one mean free path λ, which isn't calculated. Correlations that make electrons heavier are left out.", "These are the figures of the magnetic order that is given, and can change much with that order.", "The remaining notes are on the crystal's structure and ground state.", "The magnetic orders were compared without spin–orbit coupling, which is strong on Ru, and can change which is lowest.", "r²SCAN can give a metal moments that are too large, or that the real one lacks, and can choose the wrong order."], "values": {"plasma_frequency_eV": 4.65, "rms_fermi_velocity_1e5_m_per_s": 3.7, "resistivity_times_mean_free_path_1e-16_ohm_m2": 9.49, "lowest_plasma_frequency_eV": 3.37, "highest_plasma_frequency_eV": 5.23, "resistivity_times_mean_free_path_along_best_axis_1e-16_ohm_m2": 7.51, "resistivity_times_mean_free_path_along_worst_axis_1e-16_ohm_m2": 16.9, "spin_polarisation_of_current_percent": 6}, "structure": {"cell": {"a": 3.158, "b": 4.505, "c": 9.032}, "sites": [["Hf", "1a", 0, 0, 0], ["Nb", "1c", 0, 0, 0.5], ["Nb", "2r", 0, 0.5, 0.2572], ["Ru", "1f", 0.5, 0.5, 0], ["Ru", "1h", 0.5, 0.5, 0.5], ["Ru", "2s", 0.5, 0, 0.2479]], "relaxed_in": "r²SCAN", "starting_structure": "a calculated one from the Alexandria database"}, "ground_state": {"method": "r²SCAN", "program": "dft", "energy_above_hull_meV_per_atom": 80, "magnetic_order": "ferromagnetic"}, "notes_on_the_results": {"notes": ["The plasma frequency is 5.23 eV along a, 5.11 along b and 3.37 along c, with a root mean square of 4.65.", "The resistivity times λ is 7.51 × 10⁻¹⁶ Ω m² along a, 8.10 along b and 16.9 along c, with a harmonic mean of 9.49.", "The mean plasma frequency is 3.38 eV for the majority spin and 3.19 eV for the minority spin, which add in squares. In these sums the two spins have 0.74 and 0.24 states per eV and atom, with root-mean-square velocities of 3.09 and 5.15 × 10⁵ m/s. With one relaxation time, the current's spin polarisation is 6%, in favour of the majority spin."]}, "run_times": {"this_property": ["r²SCAN single point with band energies, 10 runs (8 atoms, 704 k-points, spin-polarised): from 18 s (bands at 115 k-points) to 1.8 min (bands at 320 k-points) on 16 vCPUs, summing to 7.5 min.", "BoltzTraP2, band interpolation and Boltzmann transport, 4 runs (8 atoms): from 13 s (25 bands, 115 irreducible k-points) to 31 s (25 bands, 1,815 irreducible k-points) on 4 vCPUs (Intel Xeon), summing to 72 s.", "Together these used 2.1 vCPU-hours."]}}